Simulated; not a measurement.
{"material": "Ag(001) on CaTiO₃(001) (orthorhombic perovskite structure)", "family": "metal films on oxides and halides", "design": {"metal": "Ag(001)", "substrate": "CaTiO3(001)"}, "interface": "Ag(001) on CaTiO₃(001) (orthorhombic perovskite structure)", "metal_structure": "fcc", "model": "A clean film on a clean face, at 0 K. It is strained to a common cell with at least six of its atoms to a layer, and never to a smaller one or a multiple of that, even where the two lattices match, so it usually meets the face at many different sites. The work of adhesion is the work to part them, or twice the metal's surface energy if that is less. The contact angle follows from it by the Young–Dupré equation.", "method": "r²SCAN+rVV10 with PAW at 450 eV, in the DFT code. The learned potential PET-MAD searched for the face's reconstruction and the film's placing, and DFT relaxed the lowest that it found, with the ceramic's lower half held and the film's outer layers rigid. There is no dipole correction. Each material's crystal and surface energy, and an insulator's band edges, were calculated once beforehand, and aren't among this design's timed runs.", "check_against_measurements": {"summary": "The work of adhesion was compared with published wetting, mostly read at second hand (Harding 1970, Ogino 1973, Li 1992, Gladkikh 2015, and others). Nearly all is of liquid drops, whose works were divided by 0.78, the median ratio of the liquids' measured tensions to the calculated surface energies. On 46 pairs, changes were 0.73 J/m² off, against 0.84 for predicting none, but changes of substrate alone were no better than predicting none, and Fe, Co and Ni on silica came out about 1 J/m² too low. So the least change is supported only for a change of metal. A single contact angle, fitted to all pairs, does better, at 0.60. Pairs that reacted in the laboratory were left out, though some are allowed here, such as Ti on MgO. The angle was not scored, and the height and the barrier are unchecked. Three pairs that were found later, on Y₂O₃ and BaTiO₃, were missed by 0.4 to 0.6 J/m², and leave those figures nearly as they are. Only 16 of the listed crystals were compared, so the rest are unchecked, as are films of Sb, Bi and compounds.", "properties": {"work of adhesion": {"bar": "missed, with an error in a change of 0.73 J/m² where at most 0.45 was allowed, and 73% of signs right where 80% were needed", "least_change_taken_as_resolved": "0.8 J/m²"}}, "failed": {"a work of adhesion's change between two substrates": "an error in a change of 0.68 J/m², against a bar of 0.45 and 0.60 for predicting no change"}}, "warnings": ["A barrier below about 1 eV may be no barrier at all, since r²SCAN's Fermi level stops near its own conduction edge, which lies up to 0.8 eV below HSE06's.", "There is no Hubbard U, and no spin unless the metal is a magnet, so electrons that pass to the oxide's cations are poorly described."], "work_of_adhesion_J_per_m2": 0.74, "work_to_part_J_per_m2": 0.74, "work_to_part_before_sides_relax_J_per_m2": 0.78, "work_to_part_by_PET_MAD_J_per_m2": 0.43, "contact_angle_degrees": 116, "metal_surface_energy_J_per_m2": 1.29, "ceramic_surface_energy_mean_of_both_faces_J_per_m2": 1.35, "first_layer_above_highest_ceramic_atom_angstrom": 2.24, "first_layer_to_nearest_ceramic_atom": {"Ag–O": {"least_angstrom": 2.3, "mean_angstrom": 2.92}, "Ag–Ca": {"least_angstrom": 3.26, "mean_angstrom": 3.49}, "Ag–Ti": {"least_angstrom": 3.54, "mean_angstrom": 3.68}}, "in_the_top_angstrom_of_a_cell_of_the_bare_face": "4 O, 2 Ca and 2 Ti", "area_angstrom2": 82.7, "film_principal_strains": [0.056, -0.057], "angle_as_laid_between_film_shortest_in_plane_bond_and_face_shortest_repeat_degrees": 0.0, "k_mesh": [5, 2, 1], "electron_barrier_with_HSE06_edges_eV": 0.29, "ceramic_HSE06_gap_on_its_mesh_eV": 3.94, "barrier_range_over_the_middle_atoms_eV": 0.57, "barrier_definition": "The bulk's HSE06 conduction edge, lined up on the electrostatic potential at the slab's middle atoms, less the slab's r²SCAN+rVV10 Fermi level. The range is the span of those atoms' line-ups. That span is between single sites of a thin, relaxed slab, and isn't the mean's error. In 173 test designs the innermost atoms alone moved the mean by at most about 0.25 eV.", "bulk_HSE06_and_r2SCAN_edges_seconds_on_16_CPUs": 83, "crystals": ["CaTiO₃ is indexed in Pnma, with a = 5.435 Å, b = 7.608 Å, c = 5.350 Å, as DFT relaxed it. It started from the Crystallography Open Database's entry 1567488, which PET-MAD relaxed first."], "structure_relaxed_by_PET_MAD": {"cell_angstrom": [[5.435, 0.0, 0.0], [0.0, 15.216, 0.0], [0.0, 0.0, 29.402]], "elements": ["O", "O", "O", "O", "O", "O", "Ca", "Ca", "Ti", "Ti", "Ti", "Ti", "Ca", "Ca", "O", "O", "O", "O", "O", "O", "O", "O", "O", "O", "O", "O", "Ca", "Ca", "Ti", "Ti", "Ti", "Ti", "Ca", "Ca", "O", "O", "O", "O", "O", "O", "O", "O", "O", "O", "O", "O", "Ca", "Ca", "Ti", "Ti", "Ti", "Ti", "Ca", "Ca", "O", "O", "O", "O", "O", "O", "O", "O", "O", "O", "O", "O", "Ca", "Ca", "Ti", "Ti", "Ti", "Ti", "Ca", "Ca", "O", "O", "O", "O", "O", "O", "Ag", "Ag", "Ag", "Ag", "Ag", "Ag", "Ag", "Ag", "Ag", "Ag", "Ag", "Ag", "Ag", "Ag", "Ag", "Ag", "Ag", "Ag", "Ag", "Ag", "Ag", "Ag", "Ag", "Ag", "Ag", "Ag", "Ag", "Ag", "Ag", "Ag", "Ag", "Ag", "Ag", "Ag", "Ag", "Ag", "Ag", "Ag", "Ag", "Ag"], "positions_angstrom": [[4.517, 3.744, 5.5], [4.517, 11.352, 5.5], [4.517, 0.058, 5.5], [4.517, 7.666, 5.5], [2.549, 5.705, 5.98], [2.549, 13.313, 5.98], [0.227, 1.901, 6.401], [0.227, 9.509, 6.401], [3.031, 15.163, 6.432], [3.031, 7.555, 6.432], [3.031, 3.855, 6.432], [3.031, 11.463, 6.432], [0.188, 5.705, 6.199], [0.188, 13.313, 6.199], [2.591, 1.901, 6.447], [2.591, 9.509, 6.447], [1.121, 3.99, 7.495], [1.121, 11.598, 7.495], [1.121, 7.42, 7.495], [1.121, 15.028, 7.495], [3.794, 4.058, 8.058], [3.794, 11.666, 8.058], [3.794, 7.352, 8.058], [3.794, 14.96, 8.058], [5.297, 1.902, 8.684], [5.297, 9.509, 8.684], [2.568, 5.705, 9.132], [2.568, 13.313, 9.132], [0.14, 0.014, 9.054], [0.14, 7.622, 9.054], [0.14, 3.789, 9.054], [0.14, 11.397, 9.054], [2.972, 1.901, 9.134], [2.972, 9.509, 9.134], [0.127, 5.705, 9.452], [0.127, 13.313, 9.452], [1.579, 3.496, 10.22], [1.579, 11.104, 10.22], [1.579, 0.308, 10.22], [1.579, 7.916, 10.22], [4.302, 3.519, 10.738], [4.297, 11.121, 10.729], [4.298, 0.287, 10.733], [4.299, 7.891, 10.732], [2.822, 5.704, 11.464], [2.824, 13.313, 11.456], [0.259, 1.904, 11.742], [0.259, 9.504, 11.737], [2.838, 0.009, 11.85], [2.843, 7.618, 11.85], [2.843, 3.786, 11.86], [2.838, 11.393, 11.845], [5.296, 5.691, 11.72], [5.283, 13.318, 11.718], [2.563, 1.903, 12.226], [2.562, 9.504, 12.227], [1.045, 4.062, 12.883], [1.027, 11.657, 12.822], [1.04, 7.333, 12.862], [1.028, 14.975, 12.838], [3.779, 3.99, 13.464], [3.77, 11.601, 13.455], [3.779, 7.413, 13.46], [3.766, 15.024, 13.462], [5.275, 1.897, 14.381], [5.275, 9.507, 14.343], [2.845, 5.71, 14.728], [2.878, 13.3, 14.797], [0.218, 15.163, 14.428], [0.214, 7.564, 14.438], [0.222, 3.84, 14.469], [0.214, 11.455, 14.404], [2.908, 1.882, 14.535], [2.915, 9.518, 14.543], [5.243, 5.702, 14.939], [5.257, 13.307, 14.863], [1.693, 3.699, 15.5], [1.698, 11.329, 15.425], [1.695, 0.055, 15.458], [1.691, 7.714, 15.463], [4.42, 20.639, 17.735], [4.386, 17.577, 17.734], [4.344, 14.562, 17.749], [4.326, 11.507, 17.728], [4.347, 23.714, 17.744], [7.133, 20.625, 17.806], [7.099, 17.673, 17.705], [7.062, 14.626, 17.716], [7.047, 11.506, 17.704], [7.065, 23.644, 17.692], [5.741, 22.181, 19.781], [5.75, 19.112, 19.798], [5.736, 16.087, 19.778], [5.72, 13.036, 19.754], [5.724, 9.996, 19.762], [3.024, 22.174, 19.774], [3.04, 19.111, 19.786], [3.004, 16.095, 19.768], [2.982, 13.038, 19.758], [2.985, 9.988, 19.767], [4.381, 20.644, 21.864], [4.381, 17.601, 21.864], [4.381, 14.558, 21.864], [4.381, 11.514, 21.864], [4.381, 23.687, 21.864], [7.098, 20.644, 21.864], [7.098, 17.601, 21.864], [7.098, 14.558, 21.864], [7.098, 11.514, 21.864], [7.098, 23.687, 21.864], [5.74, 22.165, 23.902], [5.74, 19.122, 23.902], [5.74, 16.079, 23.902], [5.74, 13.036, 23.902], [5.74, 9.993, 23.902], [3.022, 22.165, 23.902], [3.022, 19.122, 23.902], [3.022, 16.079, 23.902], [3.022, 13.036, 23.902], [3.022, 9.993, 23.902]]}, "structure_relaxed_by_DFT": {"cell_angstrom": [[5.435, 0.0, 0.0], [0.0, 15.216, 0.0], [0.0, 0.0, 29.402]], "elements": ["O", "O", "O", "O", "O", "O", "Ca", "Ca", "Ti", "Ti", "Ti", "Ti", "Ca", "Ca", "O", "O", "O", "O", "O", "O", "O", "O", "O", "O", "O", "O", "Ca", "Ca", "Ti", "Ti", "Ti", "Ti", "Ca", "Ca", "O", "O", "O", "O", "O", "O", "O", "O", "O", "O", "O", "O", "Ca", "Ca", "Ti", "Ti", "Ti", "Ti", "Ca", "Ca", "O", "O", "O", "O", "O", "O", "O", "O", "O", "O", "O", "O", "Ca", "Ca", "Ti", "Ti", "Ti", "Ti", "Ca", "Ca", "O", "O", "O", "O", "O", "O", "Ag", "Ag", "Ag", "Ag", "Ag", "Ag", "Ag", "Ag", "Ag", "Ag", "Ag", "Ag", "Ag", "Ag", "Ag", "Ag", "Ag", "Ag", "Ag", "Ag", "Ag", "Ag", "Ag", "Ag", "Ag", "Ag", "Ag", "Ag", "Ag", "Ag", "Ag", "Ag", "Ag", "Ag", "Ag", "Ag", "Ag", "Ag", "Ag", "Ag"], "positions_angstrom": [[4.517, 3.744, 5.5], [4.517, 11.352, 5.5], [4.517, 0.058, 5.5], [4.517, 7.666, 5.5], [2.549, 5.705, 5.98], [2.549, 13.313, 5.98], [0.227, 1.901, 6.401], [0.227, 9.509, 6.401], [3.031, 15.163, 6.432], [3.031, 7.555, 6.432], [3.031, 3.855, 6.432], [3.031, 11.463, 6.432], [0.188, 5.705, 6.199], [0.188, 13.313, 6.199], [2.591, 1.901, 6.447], [2.591, 9.509, 6.447], [1.121, 3.99, 7.495], [1.121, 11.598, 7.495], [1.121, 7.42, 7.495], [1.121, 15.028, 7.495], [3.794, 4.058, 8.058], [3.794, 11.666, 8.058], [3.794, 7.352, 8.058], [3.794, 14.96, 8.058], [5.297, 1.902, 8.684], [5.297, 9.509, 8.684], [2.568, 5.705, 9.132], [2.568, 13.313, 9.132], [0.14, 0.014, 9.054], [0.14, 7.622, 9.054], [0.14, 3.789, 9.054], [0.14, 11.397, 9.054], [2.972, 1.901, 9.134], [2.972, 9.509, 9.134], [0.127, 5.705, 9.452], [0.127, 13.313, 9.452], [1.579, 3.496, 10.22], [1.579, 11.104, 10.22], [1.579, 0.308, 10.22], [1.579, 7.916, 10.22], [4.304, 3.509, 10.708], [4.3, 11.112, 10.702], [4.301, 0.295, 10.705], [4.302, 7.898, 10.705], [2.829, 5.702, 11.435], [2.83, 13.311, 11.432], [0.251, 1.903, 11.77], [0.253, 9.504, 11.763], [2.84, 0.008, 11.846], [2.843, 7.617, 11.848], [2.843, 3.79, 11.852], [2.84, 11.397, 11.844], [5.275, 5.695, 11.742], [5.27, 13.315, 11.742], [2.578, 1.902, 12.217], [2.579, 9.502, 12.219], [1.061, 4.064, 12.852], [1.044, 11.656, 12.807], [1.055, 7.334, 12.835], [1.046, 14.969, 12.815], [3.805, 4.002, 13.433], [3.797, 11.609, 13.427], [3.805, 7.396, 13.43], [3.794, 15.01, 13.43], [5.313, 1.895, 14.333], [5.313, 9.505, 14.314], [2.885, 5.703, 14.744], [2.909, 13.302, 14.787], [0.255, 15.163, 14.425], [0.251, 7.56, 14.436], [0.257, 3.84, 14.457], [0.251, 11.452, 14.413], [2.951, 1.886, 14.517], [2.955, 9.512, 14.523], [5.282, 5.7, 14.915], [5.29, 13.307, 14.85], [1.74, 3.689, 15.444], [1.755, 11.327, 15.378], [1.75, 0.06, 15.401], [1.749, 7.709, 15.404], [4.399, 20.66, 17.7], [4.371, 17.586, 17.692], [4.378, 14.569, 17.702], [4.367, 11.504, 17.696], [4.375, 23.727, 17.692], [7.112, 20.628, 17.756], [7.084, 17.673, 17.635], [7.096, 14.632, 17.664], [7.087, 11.506, 17.665], [7.092, 23.63, 17.64], [5.742, 22.184, 19.727], [5.733, 19.115, 19.733], [5.741, 16.103, 19.71], [5.749, 13.047, 19.696], [5.748, 9.99, 19.702], [3.024, 22.178, 19.715], [3.021, 19.115, 19.725], [3.009, 16.107, 19.71], [3.011, 13.05, 19.689], [3.01, 9.986, 19.708], [4.372, 20.65, 21.768], [4.372, 17.607, 21.768], [4.372, 14.564, 21.768], [4.372, 11.521, 21.768], [4.372, 23.693, 21.768], [7.09, 20.65, 21.768], [7.09, 17.607, 21.768], [7.09, 14.564, 21.768], [7.09, 11.521, 21.768], [7.09, 23.693, 21.768], [5.731, 22.172, 23.805], [5.731, 19.129, 23.805], [5.731, 16.086, 23.805], [5.731, 13.042, 23.805], [5.731, 9.999, 23.805], [3.014, 22.172, 23.805], [3.014, 19.129, 23.805], [3.014, 16.086, 23.805], [3.014, 13.042, 23.805], [3.014, 9.999, 23.805]]}, "run_times": ["search of a film's placings with PET-MAD (120 atoms): 85 s on 16 vCPUs (AMD EPYC).", "r²SCAN+rVV10 relaxation of a slab, 5 runs (40 to 120 atoms): 22 to 205 s each on 16 vCPUs (AMD EPYC).", "r²SCAN+rVV10 levels of a slab (120 atoms): 354 s on 16 vCPUs (Intel Xeon)."]}